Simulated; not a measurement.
{"formula": "TaAs", "space_group": "I4_1md", "property": "core-level shift in X-ray photoemission", "of": {"line": "As 3d", "reference": "arsenic, in space group 166"}, "method": {"name": "r²SCAN without spin–orbit coupling, with a core electron lifted to the Fermi level on one atom in a supercell of 36 atoms, and the valence electrons relaxed (ΔSCF). Our own script subtracts the reference crystal's result", "program": "VASP 6.6.1", "known_error": "In our tests on 43 lines of metals it missed the measured shifts by 0.3 eV on average, and Pd's and Pt's in intermetallics were about 0.6 too high."}, "notes": ["A positive shift is a higher binding energy than the reference's. The initial-state part is from the level's depth in the ground state, and the screening part is positive where the hole is screened less well than in the reference. Satellites, vibrations and surfaces are left out.", "The level's depth is from the crystal's own cell, and the screening part from two runs of the supercell with the same settings, with the hole and without. There the hole's atom is a species of its own, and the others may have softer PAW files.", "The reference was calculated at its measured structure."], "caution": "Some of these results are doubtful; see the notes after them.", "structure": {"cell": {"a": 3.442, "c": 11.713}, "sites": [["Ta", "4a", 0, 0, 0], ["As", "4a", 0, 0, 0.4174]], "relaxed_in": "r²SCAN", "starting_structure": "a calculated one from the Materials Project"}, "values": {"binding_energy_from_the_fermi_level_eV": 40.82, "binding_energy_shift_eV": -0.88, "initial_state_part_eV": -0.95, "screening_part_eV": 0.07, "counted_from": "the Fermi level", "reference_counted_from": "the Fermi level"}, "ground_state": {"method": "r²SCAN", "program": "our DFT code", "energy_above_hull_meV_per_atom": 0, "magnetic_order": "none"}, "notes_on_the_results": {"notes": ["In the supercell of the reference, arsenic, the hole raises the Fermi level by 0.2 eV, so these energies may all be too low by up to that much.", "The remaining notes are on the crystal's structure and ground state.", "Only estimates put some other structures of this formula higher, so one may still be lower. They rest partly on a stored DFT result in VASP's r²SCAN, shifted by a fit to the scale of our DFT code's r²SCAN, and partly on a structure that a learned potential relaxed, and DFT didn't.", "The ground state's bands, in r²SCAN, touch or overlap only slightly, and that functional can close a real gap."]}, "run_times": {"this_property": ["VASP, r²SCAN ground state with its core levels, 2 runs: 33 s (2 atoms, 5,488 k-points) and 35 s (4 atoms, 3,087 k-points) on 16 vCPUs (AMD EPYC).", "VASP, r²SCAN ΔSCF core-level binding energy from a ground state and a core-hole run, 2 runs: 2.6 min (32 atoms, 28 k-points) and 5.0 min (36 atoms, 45 k-points) on 16 vCPUs.", "Together these used 2.3 vCPU-hours.", "Its runs, timed or not, include those on its reference."]}}